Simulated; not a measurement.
{"formula": "La", "space_group": "P6_3/mmc", "property": "dilute substitutional solute", "of": {"solute": "Sc"}, "method": {"name": "r²SCAN supercell, relaxed in a fixed cell and corrected for its strain", "program": "dft", "known_error": "In pure non-magnetic metals, plain r²SCAN missed 22 measured heats of solution by 0.13 eV on average and up to 0.5, 32 changes of volume by 0.6 Å³ and up to 3.8, with transition metals' the worst, and 18 bindings with a vacancy by 0.07 eV and up to 0.2, and all three heats at saturation were 0.3 to 0.7 eV too high."}, "notes": ["Those differ slightly, which adds to the error of any difference between the runs, and can by itself fail a check.", "One atom of Sc took the place of one of La in a supercell of 48 atoms that repeats every 12.0 Å, and the atoms were relaxed in the fixed cell. Each of two unlike sites was calculated.", "An element's sites are numbered in the order in which the structure lists them."], "values": {"heat_of_solution_from_its_element_eV": null, "heat_of_solution_at_saturation_eV": null, "change_of_volume_Å3_per_solute_atom": null, "strongest_binding_with_a_neighbouring_vacancy_eV": null}, "structure": {"cell": {"a": 3.782, "c": 12.036}, "sites": [["La", "2a", 0, 0, 0], ["La", "2c", "1/3", "2/3", 0.25]], "relaxed_in": "r²SCAN", "starting_structure": "a measured one from the Crystallography Open Database"}, "ground_state": {"method": "r²SCAN", "program": "dft", "energy_above_hull_meV_per_atom": 0, "magnetic_order": "none"}, "notes_on_the_results": {"notes": ["With the Sc on La2, a check fails. With a lone vacancy of La1, a check fails. One La lies 9.7 Å away, about as far as the supercell reaches, yet its bond to one La, which is 8.9 Å from the defect, goes from 3.78 to 3.51 Å. So the distortion may be that of the defect and its copies together, and a lone one's may differ. The crystal itself has a lower form, into which the defect lets it relax. With the atom put back, the supercell of 48 atoms relaxes to 5 meV per atom under the crystal, or 0.24 eV in all. There La has moved furthest, by 0.30 Å, and to within 0.1 Å the space group is P6_3/m. In a metal, so small a gain may come from the sampling of k-points. So the numbers below are only as calculated, and none counts as a value.", "Its heat of solution on La1 is −0.93 eV, counted from hcp Sc (space group P6_3/mmc, ferromagnetic in r²SCAN, unlike the real metal; the moments lower that metal by about 40 meV per Sc atom), so dissolving it gives off heat. The heat would be 0.00 eV on La2. None of the compounds of Sc that were calculated would form first, so the heat at saturation is the same. With little or no cost even then, it may dissolve far beyond the dilute limit, or form a compound that isn't listed.", "With the Sc on La1, relaxing moves the nearest atoms: 12 La by 0.06 Å inwards on average. The Sc stays on the site, and as nearest neighbours has 12 La at 3.64 to 3.74 Å. By the cell's stress and the host's bulk modulus, each atom of Sc would swell the crystal by 36.4 Å³, or 98% of a mean atom's volume. For the fixed cell's strain, 0.03 eV has been taken off its energy there. For a large misfit, larger cells changed the heats by up to 0.2 eV in our three tests, and may change them by more. The Sc itself has next to no moment. The cell has next to no net moment. The host's largest moments, up to 0.13 μB, are on 6 La at 3.7 Å, 6 La at 5.3 Å and 12 La at 6.5 Å from the solute's site. The heat is that of this magnetic state, though a real metal may screen such moments, and the functional may overstate them.", "Its binding energy with a vacancy of La1 at 3.78 Å is −0.19 eV, so they repel. There the Sc, which is on La1, moves 0.26 Å away from the empty site. With other neighbours it is −0.39 eV for La2 at 3.72 Å. Each is counted from the solute and the vacancy in cells of their own, with every cell corrected for its strain. A lone vacancy takes 1.43 eV on La2 and 1.52 eV on La1. Each cell is also set against the host as that relaxes once the cell's defects are undone. Against the undistorted host, the binding of −0.19 eV would be −0.43 eV. The binding of −0.19 eV is counted from cells with net moments of 0.5 μB for the pair, 0.0 for the lone vacancy and 0.0 for the lone Sc, which the real crystal may lack.", "No site between the atoms was calculated. Each cell was relaxed again after the Sc, or a lone vacancy's neighbour, had been pushed 0.3 Å off its place, so that no symmetry could hold it. That lowered the cell's energy by 1.22 eV for the lone Sc on La1, 0.63 eV for the pair with a vacancy of La1 at 3.78 Å, 0.24 eV for the lone vacancy of La1 and 0.34 eV for the lone vacancy of La2, and the results above are for those forms. That relaxation also gained 1.11 eV for the lone Sc on La2, but a later run or check failed there, so the results above leave that out. A lower form may still have been missed. Zero-point motion and the entropy of vibrations are left out."]}, "run_times": {"this_property": ["Choice of a supercell: 3 s on 16 vCPUs (Intel Xeon).", "r²SCAN single point, 3 runs (4 atoms, 1,500 k-points): 8 to 15 s each on 4 vCPUs (AMD EPYC), summing to 37 s.", "r²SCAN single point, 2 runs (47 atoms, 5×5×5 k-mesh): 2.0 to 3.0 min each on 16 vCPUs (AMD EPYC).", "r²SCAN relaxation in a fixed cell, 21 runs (12 k-points): from 24 s (48 atoms, 3 steps) to 33 min (48 atoms, spin-polarised, 8 steps) on 16 vCPUs (AMD EPYC), summing to 3.6 h.", "r²SCAN single point, 10 runs: from 87 s (48 atoms, 12 k-points, spin-polarised) to 38 min (48 atoms, 5×5×5 k-mesh, spin-polarised) on 16 vCPUs (AMD EPYC), summing to 2.1 h.", "r²SCAN single point, 4 runs (5×5×5 k-mesh, spin-polarised): from 18 min (48 atoms) to 35 min (47 atoms) on 32 vCPUs (AMD EPYC), summing to 1.8 h.", "r²SCAN single point, 6 runs: from 38 min (48 atoms, 12 k-points, spin-polarised) to 69 min (47 atoms, 5×5×5 k-mesh) on 16 vCPUs (AMD EPYC), summing to 5.5 h.", "r²SCAN single point, unfinished (48 atoms, 5×5×5 k-mesh, spin-polarised): 5.0 h on 32 vCPUs (AMD EPYC).", "r²SCAN relaxation in a fixed cell, 8 runs (12 k-points): from 34 s (48 atoms, 3 steps) to 6.5 min (47 atoms, 12 steps) on 16 vCPUs (AMD EPYC), summing to 26 min.", "Together these used 403 vCPU-hours.", "Its runs, timed or not, include those on the perfect crystal, but not any shared ones behind its elements' energies and its competing phases."]}}